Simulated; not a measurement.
{"formula": "Rh4Sn5", "space_group": "Fmmm", "property": "relaxed structure and formation energy", "method": {"name": "r²SCAN", "program": "dft", "known_error": "On alloys and other crystals with few anions or none in our tests, it missed measured formation enthalpies by 0.05 eV per atom and volumes by 1.5% on average. Its competing phases and elements may have used any of our builds. Put on one zero, their energies agreed within 0.13 meV per atom in nine of ten, but about one magnetic run in fifty ended in another state."}, "notes": ["A learned potential took the relaxation's first steps, and DFT finished it. No distortion of lower symmetry was looked for, except any that an order of spins or orbitals brings, so the crystal may be unstable against one.", "The values with spin–orbit coupling rest on a further run, with no atom moved. All the others leave it out.", "The hull is built from a list of measured and predicted phases of these elements, in the same method. Most of those were relaxed by a learned potential and then loosely by DFT, which in a few left the potential's cell as it was.", "In our tests the cohesive energies of 22 transition metals missed by 0.4 eV per atom on average, and a compound carries its elements' errors in proportion.", "The states at the Fermi level are averaged over about 0.1 eV.", "A label such as Rh1 counts that element's sites, in the structure's order.", "The formation energy is relative to fcc Rh and grey Sn.", "r²SCAN puts grey tin, the reference for Sn, about 0.1 eV per atom too far below white tin, the metal (against the real difference in Mehl et al., arXiv:2010.07168). So a metal's formation energy can be about 0.1 eV too high for each Sn atom, as our fit to measured intermetallics also finds, with a wide scatter. That changes its energy above the hull only where elemental Sn is a competing phase."], "caution": "Some of these results are doubtful; see the notes after them.", "structure": {"cell": {"a": 5.661, "b": 9.632, "c": 25.737}, "sites": [["Rh", "8f", 0.25, 0.25, 0.25], ["Rh", "8i", 0, 0, 0.0855], ["Rh", "16j", 0.25, 0.25, 0.0815], ["Sn", "8h", 0, 0.162, 0], ["Sn", "8i", 0, 0, 0.284], ["Sn", "8i", 0, 0, 0.4068], ["Sn", "16m", 0, 0.17, 0.1656]], "relaxed_in": "r²SCAN", "before_relaxation": {"source": "a calculated one from the Open Quantum Materials Database", "space_group": "Fmmm", "cell": {"a": 5.697, "b": 9.709, "c": 26.006}, "sites": [["Rh", "8f", 0.25, 0.25, 0.25], ["Rh", "8i", 0, 0, 0.0852], ["Rh", "16j", 0.25, 0.25, 0.0815], ["Sn", "8h", 0, 0.1624, 0], ["Sn", "8i", 0, 0, 0.2848], ["Sn", "8i", 0, 0, 0.4069], ["Sn", "16m", 0, 0.1689, 0.1658]]}}, "values": {"formation_energy_eV_per_atom": -0.421, "energy_above_hull_meV_per_atom": 44, "cohesive_energy_eV_per_atom": 4.65, "band_gap_eV": 0.0, "states_at_fermi_level_per_eV_per_atom": 0.33, "unenhanced_sommerfeld_coefficient_mJ_per_K2_per_mol_of_atoms": 0.79, "density_g_per_cm3": 9.51, "volume_Å3_per_atom": 19.49, "magnetic_order": "none", "formation_energy_with_spin_orbit_eV_per_atom": -0.414, "band_gap_with_spin_orbit_eV": 0.0, "states_at_fermi_level_with_spin_orbit_per_eV_per_atom": 0.34, "dimensions_of_bonding": 3, "is_polar": false, "nearest_neighbours_Å": {"Rh–Sn": 2.63}, "neighbours": {"Rh1": "8 Sn (4 at 2.71 and 4 at 2.93 Å) and 2 Rh at 2.83 Å", "Rh2 and Rh3": "6 Sn at 2.63 to 2.84 Å and 4 Rh at 2.80 to 2.83 Å", "Sn1": "6 Rh (4 at 2.67 and 2 at 2.70 Å) and 3 Sn (1 at 3.12 and 2 at 3.30 Å)", "Sn2": "4 Rh at 2.93 Å and 11 Sn at 3.16 to 3.52 Å", "Sn3": "6 Rh (4 at 2.81 and 2 at 2.84 Å) and 1 Sn at 3.16 Å", "Sn4": "5 Rh (1 at 2.63, 2 at 2.70 and 2 at 2.71 Å) and 7 Sn at 3.22 to 3.52 Å"}, "lowest_mixture_of_other_formulas": [{"formula": "Rh5Sn7", "space_group": "I4mm", "share_of_atoms": 0.667, "formation_energy_eV_per_atom": -0.453, "structure_is_by_analogy": true}, {"formula": "RhSn", "space_group": "Pnma", "share_of_atoms": 0.333, "formation_energy_eV_per_atom": -0.488, "structure_is_by_analogy": true}], "energy_above_that_mixture_meV_per_atom": 44}, "notes_on_the_results": {"notes": ["The RhSn in the mixture lies 27 meV per atom below a measured form, which is in space group P2_13 (COD 1538742).", "Learned potentials relaxed some other structures of this formula and put them higher, and DFT didn't calculate them, so one may still be lower. The nearest is in space group P2_1/m, and is estimated to lie about 15 meV per atom higher.", "The relaxed crystal is itself among the listed phases, one built by analogy with a form of Rh₄Pb₅.", "No lower state came from starting with parallel spins."]}, "run_times": {"relaxation_and_ground_state": ["The learned potential PET-MAD, first guess at the structure, which DFT may not use (18 atoms): 15 s on 4 vCPUs (AMD EPYC).", "r²SCAN single point, 2 runs (18 atoms): 19 s (96 k-points, light settings) and 31 s (24 k-points, spin-polarised) on 4 vCPUs (Intel Xeon).", "r²SCAN single point, 3 runs (18 atoms): from 13 s (96 k-points, spin-polarised, light settings) to 24 s (297 k-points) on 16 vCPUs (Intel Xeon), summing to 55 s.", "r²SCAN relaxation (18 atoms, 120 k-points, 6 steps): 23 s on 16 vCPUs (Intel Xeon).", "r²SCAN single point with band energies (18 atoms, 120 k-points, bands at 138 k-points): 35 s on 16 vCPUs (Intel Xeon).", "r²SCAN single point with density of states (18 atoms, 81 k-points, 648-point k-mesh for the density of states): 16 s on 16 vCPUs (Intel Xeon).", "r²SCAN+SOC single point with density of states (18 atoms, 81 k-points, 648-point k-mesh for the density of states): 47 s on 16 vCPUs (AMD EPYC).", "Together these used 51 vCPU-minutes."]}}